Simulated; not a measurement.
{"formula": "La6GeSe4", "space_group": "Cmcm", "property": "band gap", "method": {"name": "HSE06, without phonons or spin–orbit coupling", "program": "dft", "known_error": "In our tests HSE06 left no gap in two magnets that are measured to have one of about 1 eV or more."}, "notes": ["The calculation keeps the crystal's symmetry, so it could miss a gap that needs orbitals or charges to order, or atoms to pair."], "caution": "The crystal's structure or ground state is in some doubt; see the notes after the results.", "values": {"band_gap_eV": 0.0, "sizes_of_the_largest_moments_within_atomic_spheres_μB": {"La": 0.14}}, "structure": {"cell": {"a": 4.292, "b": 14.027, "c": 21.628}, "sites": [["La", "4a", 0, 0, 0], ["La", "4c", 0, 0.1755, 0.25], ["La", "8f", 0, 0.2716, 0.5898], ["La", "8f", 0, 0.4431, 0.1679], ["Ge", "4c", 0, 0.8298, 0.25], ["Se", "8f", 0, 0.0855, 0.1262], ["Se", "8f", 0, 0.3606, 0.0393]], "relaxed_in": "r²SCAN+rVV10", "starting_structure": "a calculated one from the Alexandria database"}, "ground_state": {"method": "r²SCAN+rVV10", "program": "dft", "energy_above_hull_meV_per_atom": 68, "band_gap_eV": 0.0, "magnetic_order": "ferromagnetic", "kind_of_order_is_decided_in_this_method": false}, "notes_on_the_results": {"notes": ["Neither spin has a gap at the Fermi level in HSE06.", "The remaining notes are on the crystal's structure and ground state.", "DFT often gives a metal weak moments that the real one lacks, so this one's may not be real."]}, "run_times": {"this_property": ["HSE06 single point with band energies (22 atoms, 20 k-points, bands at 10 k-points, spin-polarised): 2.9 min on 32 vCPUs (Intel Xeon)."]}}